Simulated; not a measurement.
{"formula": "GeSi3", "space_group": "P-4m2", "property": "a dopant's or impurity's charge states, levels and formation energy", "of": {"defect": "Ag on Si's site", "site": ["Si", "2g", 0, 0.5, 0.2549]}, "series": ["Guests on Si's site in GeSi3 (P-4m2)", "Ag on Si's site in different crystals"], "results": {"r²SCAN": {"method": {"name": "r²SCAN supercell at one k-point, searched from several starting structures in PBEsol, corrected for its size, and set against HSE06's band edges, with the energies of the states that are stable or nearly so from a larger supercell of 96 atoms at four k-points", "program": "VASP 6.6.1 for the supercells and the alignment of the band edges, and our DFT code for the host's permittivities, gap in HSE06 and competing phases, with our own scripts for the search, the relaxations and the size correction", "known_error": "As it's run here, against 33 measured levels of 4d and 5d metals on a site (21 in Si or Ge), this method was 0.18 eV off on average, or 14% of the gap (35% at worst), and mostly too high, where guessing mid-gap is 26% off. Any that it didn't find in the gap (5) count as at its edge. That passed our mark. For impurities of all sorts it missed our pass mark in Ge, since it lacked over a fifth of the levels and it often mistook the change from one guest to another: 29 levels were 24% of the gap off on average, and mostly too high. The tests of the method as it's run here weren't blind: the calculation, and our rules for which values count, were refined after results on those cases had been seen, though nothing was fitted to them. Formation energies were checked only for 8 interstitial 3d metals in Si, and were 0.43 eV (16%) from measured ones on average, and mostly too low.", "formation_energies": "They are VASP's, all raised by 0.03 eV, which is our DFT code's difference from it on single points at a charge of 0, each with its own elements. That is because VASP's PAW files here are lighter."}, "values": {"host_band_gap_in_HSE06_eV": 0.92, "stable_charges": [0, -1], "further_charges_may_be_stable": true, "transition_levels": [{"charges": "0/-1", "above_valence_band_eV": 0.65, "below_conduction_band_eV": 0.28}], "formation_energy_with_fermi_level_at_valence_band_top_eV": {"0": 2.65, "-1": 3.3, "-2": 4.63}, "formation_energy_with_fermi_level_in_mid_gap_eV": 2.65, "growth_for_these_energies": {"favours_the_defect": "most", "chemical_potentials_from_elements_at_0_K_eV": {"Ag": 0.0, "Si": 0.0}, "in_equilibrium_with": ["the phases into which the crystal would decompose, in its place", "elemental Ag", "elemental Si"]}, "unpaired_electrons": {"0": 1, "-1": 0}}, "bader_charges": {"method": "Bader's partition of r²SCAN's density in our DFT code, on VASP's structures and spins, in units of e. They are usually much smaller than formal charges.", "doubt": "For this defect, or for many in silicon, our DFT code warned of the partition, or left some electrons in basins without a nucleus. So all these charges may be far off.", "by_the_cell's_charge": {"+1": {"guest": -0.29, "atom_that_it_replaces": 0.17, "nearest_neighbours": [{"element": "Ge", "count": 2, "mean_charge": -0.26, "in_the_perfect_crystal": -0.38}, {"element": "Si", "count": 2, "mean_charge": 0.07, "in_the_perfect_crystal": 0.05}]}, "0": {"guest": -0.37, "atom_that_it_replaces": 0.17, "nearest_neighbours": [{"element": "Ge", "count": 2, "mean_charge": -0.21, "in_the_perfect_crystal": -0.38}, {"element": "Si", "count": 2, "mean_charge": 0.23, "in_the_perfect_crystal": 0.05}]}, "−1": {"guest": -0.39, "atom_that_it_replaces": 0.17, "nearest_neighbours": [{"element": "Ge", "count": 2, "mean_charge": -0.21, "in_the_perfect_crystal": -0.38}, {"element": "Si", "count": 2, "mean_charge": 0.38, "in_the_perfect_crystal": 0.05}]}}}, "second_code": {"method": "Our DFT code repeated the stable states in r²SCAN as single points on VASP's structures and spins, with its own PAW files and its own energies of the elements. It then searched each for a lower electronic state, with the spin free and the atoms held. The structures, the band edges, any change in a larger supercell and any hydrogen-like estimate are taken from the first calculation, so those aren't checked.", "levels_above_valence_band": {"(0/−1)": {"VASP_eV": 0.65, "dft_eV": 0.64, "difference_as_percent_of_the_gap": -0.5}}, "formation_energy_from_the_elements_in_mid_gap": {"VASP_eV": 2.62, "dft_eV": 2.65, "difference_as_percent": 1.0}, "search_by_charge": {"+1": "It found no state more than 0.05 eV lower.", "0": "It found no state more than 0.05 eV lower.", "−1": "It found no state more than 0.05 eV lower."}}, "g0w0": {"method": "Our DFT code ran G₀W₀ from r²SCAN, without spin–orbit coupling, on the host's own cell, with a k-mesh of 4×4×3, and on the defect's closed shells, with the supercell's 48 sites and one k-point. A closed shell's quasiparticle gives the level with the atoms held, and our own code corrects that for the cell's size, taking its charge as a point. VASP's energy of the relaxation that follows is added where an electron leaves, and subtracted where one arrives. A level that takes several electrons at once is the mean of its steps. These levels weren't converged in the cell's size or checked against measurements, and a d or f level can depend strongly on the functional from which G₀W₀ starts.", "host's_gap_eV": 1.05, "levels": {"(0/−1)": {"r²SCAN's_level_as_percent_of_HSE06's_gap": 70, "G₀W₀'s_level_above_its_valence_band_eV": 0.68, "as_percent_of_its_gap": 64, "steps": [{"from_charge": -1, "to_charge": 0, "G₀W₀'s_level_with_the_atoms_held_eV": 0.6, "r²SCAN's_relaxation_energy_eV": 0.04, "change_in_a_larger_supercell_eV": 0.04}]}}}}, "HSE06": {"method": {"name": "HSE06 supercell at one k-point, with the atoms relaxed from where r²SCAN left them after a search in PBEsol, and corrected for its size, with r²SCAN's changes of energy in a larger supercell of 96 atoms at four k-points", "program": "Our DFT code, after the semilocal runs in VASP 6.6.1, with our own scripts for the search, the relaxations and the size correction", "known_error": "As it's run here, against 33 measured levels of 4d and 5d metals on a site (21 in Si or Ge), this method was 0.12 eV off on average, or 10% of the gap (32% at worst), and mostly too high, where guessing mid-gap is 26% off. Any that it didn't find in the gap (6) count as at its edge. That passed our mark. For impurities of all sorts it missed our pass mark in Ge, since it lacked over a fifth of the levels and it often mistook the change from one guest to another: 30 levels were 24% of the gap off on average, and mostly too high. The tests of the method as it's run here weren't blind: the calculation, and our rules for which values count, were refined after results on those cases had been seen, though nothing was fitted to them."}, "values": {"host_band_gap_eV": 0.91, "stable_charges": [1, 0, -1], "transition_levels": [{"charges": "+1/0", "above_valence_band_eV": 0.24, "below_conduction_band_eV": 0.67}, {"charges": "0/-1", "above_valence_band_eV": 0.57, "below_conduction_band_eV": 0.34}], "capture_of_a_carrier": {"check_of_the_relaxation_energy": {"method": "r²SCAN in VASP, on its own structures, corrected for each cell's size", "in_the_first_supercell_at_one_k_point_eV": 0.04, "in_96_atoms_with_four_k_points_eV": 0.09}, "charge_before": -1, "captures": "hole", "zero_phonon_line_eV": 0.57, "relaxation_energy_eV": 0.07, "mean_phonon_energy_meV": null, "huang_rhys_factor": null, "classical_barrier_to_nonradiative_capture_eV": null, "emission_peak_if_radiative_eV": 0.51}}}, "DD-RSH-CAM": {"method": {"name": "DD-RSH-CAM supercell at one k-point, with the atoms relaxed from where r²SCAN left them after a search in PBEsol, and corrected for its size, with r²SCAN's changes of energy in a larger supercell of 96 atoms at four k-points", "program": "Our DFT code, after the semilocal runs in VASP 6.6.1, with our own scripts for the search, the relaxations and the size correction", "known_error": "As it's run here, against 31 measured levels of 4d and 5d metals on a site (21 in Si or Ge), this method was 0.17 eV off on average, or 13% of the gap (32% at worst), and mostly too high, where guessing mid-gap is 25% off. Any that it didn't find in the gap (6) count as at its edge. That passed our mark. It gave no value for 2 more. For impurities of all sorts it missed our pass mark in Ge, since it lacked over a fifth of the levels and it often mistook the change from one guest to another: 30 levels were 23% of the gap off on average, and mostly too high. The tests of the method as it's run here weren't blind: the calculation, and our rules for which values count, were refined after results on those cases had been seen, though nothing was fitted to them."}, "values": {"host_band_gap_eV": 0.86, "stable_charges": [1, 0, -1], "transition_levels": [{"charges": "+1/0", "above_valence_band_eV": 0.25, "below_conduction_band_eV": 0.62}, {"charges": "0/-1", "above_valence_band_eV": 0.57, "below_conduction_band_eV": 0.29}]}}}, "formation_energy_from_the_elements_in_mid_gap": {"about": "The guest comes from its element at 0 K, and any atom that it replaces returns to its own, so no compound limits their chemical potentials. The Fermi level is in the middle of HSE06's gap, and each method has its own lowest charge there. The elements have r²SCAN's structures and magnetic orders in each method, but for weak moments and moves worth under 0.05 eV, and any change that r²SCAN found in a larger supercell is added in each. Unless it's noted otherwise, the r²SCAN and rev-vdW-DF2 values are VASP's, shifted by our DFT code's difference from it on single points in r²SCAN. The HSE06 value comes from the same code and supercells as its levels, with no dispersion forces. The rev-vdW-DF2 value comes from single points in VASP on r²SCAN's structures and spins, at each charge within 0.5 eV of the lowest in r²SCAN. HSE06's and rev-vdW-DF2's formation energies haven't been checked against measurements.", "r²SCAN": {"program": "VASP, shifted towards our DFT code", "charge": 0, "energy_eV": 2.65}, "HSE06": {"program": "our DFT code", "charge": 0, "energy_eV": 2.88, "by_charge_with_fermi_level_at_valence_band_top_eV": {"+1": 2.63, "0": 2.88, "−1": 3.45}}, "rev-vdW-DF2": {"program": "VASP, shifted towards our DFT code", "charge": 0, "energy_eV": 2.35}, "agreement": {"on_the_sign": "they agree", "spread_eV": 0.53, "spread_as_percent_of_the_mean_size": 20}}, "explaining_quantities": {"about": "These are for the first supercell, and the charges that came out stable, except those whose energy is only an estimate. Each functional relaxes from the last one's structure, and stops once it's predicted to gain under 8 meV more (16 in r²SCAN, after its first step), so distances may be a few hundredths of an Å off its own minimum, or still the last one's. One k-point can split bonds that should be equal, by as much as 6% for a soft centre in a narrow gap, and so a splitting of that size doesn't show a real distortion. A guest's move off its site may be false too. Orbitals are Kohn–Sham ones at the supercell's one k-point, which misses the band edges, and count from that functional's own valence-band top with no correction for the cell's charge, so they aren't transition levels. The nearest atoms needn't all be bonded.", "host_band_edges_on_r²SCAN's_structure_with_the_mean_potentials_aligned": {"r²SCAN": {"valence_band_top_eV": 0.0, "conduction_band_bottom_eV": 0.57}, "HSE06": {"valence_band_top_eV": -0.23, "conduction_band_bottom_eV": 0.69}}, "host_static_permittivity_in_r²SCAN_principal_values": [12.4, 12.4, 12.4], "r²SCAN": {"moments_and_shares": "within VASP's atomic spheres", "nearest_atoms_of_the_replaced_atom_Å": {"Si": [2.36, 2.36], "Ge": [2.39, 2.39]}, "by_charge": {"+1": {"is_settled": false, "nearest_atoms_Å": {"Si": [2.46, 2.46], "Ge": [2.55, 2.55]}, "guest_off_its_site_Å": 0.07, "the_cell's_moment_μB": 2, "moment_on_the_guest_μB": 0.2, "highest_filled_orbital": {"eV": -0.12, "percent_on_the_guest": 18}, "lowest_empty_orbital": {"eV": 0.24, "percent_on_the_guest": 22}}, "0": {"no_atom_moved_in_this_functional": true, "nearest_atoms_Å": {"Si": [2.38, 2.4], "Ge": [2.52, 2.53]}, "guest_off_its_site_Å": 0.16, "largest_move_of_a_host_atom_Å": 0.15, "the_cell's_moment_μB": 1, "moment_on_the_guest_μB": 0.11, "highest_filled_orbital": {"eV": 0.07, "percent_on_the_guest": 21}, "lowest_empty_orbital": {"eV": 0.33, "percent_on_the_guest": 22}}, "-1": {"nearest_atoms_Å": {"Si": [2.39, 2.4], "Ge": [2.51, 2.51]}, "guest_off_its_site_Å": 0.11, "largest_move_of_a_host_atom_Å": 0.16, "the_cell's_moment_μB": 0, "highest_filled_orbital": {"eV": 0.23, "percent_on_the_guest": 24}, "lowest_empty_orbital": {"eV": 0.7, "percent_on_the_guest": 18}}}}, "HSE06": {"moments_and_shares": "Hirshfeld's and Voronoi's, in our DFT code", "nearest_atoms_of_the_replaced_atom_Å": {"Si": [2.36, 2.36], "Ge": [2.39, 2.39]}, "by_charge": {"+1": {"nearest_atoms_Å": {"Si": [2.48, 2.48], "Ge": [2.57, 2.58]}, "guest_off_its_site_Å": 0.07, "largest_move_of_a_host_atom_Å": 0.16, "the_cell's_moment_μB": 2, "moment_on_the_guest_μB": 0.33, "highest_filled_orbital": {"eV": -0.12, "percent_on_the_guest": 12}, "lowest_empty_orbital": {"eV": 0.58, "percent_on_the_guest": 15}}, "0": {"nearest_atoms_Å": {"Si": [2.41, 2.43], "Ge": [2.56, 2.56]}, "guest_off_its_site_Å": 0.17, "largest_move_of_a_host_atom_Å": 0.17, "the_cell's_moment_μB": 1, "moment_on_the_guest_μB": 0.17, "highest_filled_orbital": {"eV": 0.1, "percent_on_the_guest": 14}, "lowest_empty_orbital": {"eV": 0.69, "percent_on_the_guest": 14}}, "-1": {"nearest_atoms_Å": {"Si": [2.4, 2.4], "Ge": [2.52, 2.52]}, "guest_off_its_site_Å": 0.12, "largest_move_of_a_host_atom_Å": 0.19, "the_cell's_moment_μB": 0, "highest_filled_orbital": {"eV": 0.2, "percent_on_the_guest": 14}, "lowest_empty_orbital": {"eV": 1.04, "percent_on_the_guest": 12}}}}, "DD-RSH-CAM": {"moments_and_shares": "Hirshfeld's and Voronoi's, in our DFT code", "nearest_atoms_of_the_replaced_atom_Å": {"Si": [2.36, 2.36], "Ge": [2.39, 2.39]}, "by_charge": {"+1": {"nearest_atoms_Å": {"Si": [2.48, 2.49], "Ge": [2.58, 2.58]}, "guest_off_its_site_Å": 0.08, "largest_move_of_a_host_atom_Å": 0.17, "the_cell's_moment_μB": 2, "moment_on_the_guest_μB": 0.32, "highest_filled_orbital": {"eV": -0.1, "percent_on_the_guest": 12}, "lowest_empty_orbital": {"eV": 0.58, "percent_on_the_guest": 14}}, "0": {"nearest_atoms_Å": {"Si": [2.41, 2.43], "Ge": [2.56, 2.57]}, "guest_off_its_site_Å": 0.16, "largest_move_of_a_host_atom_Å": 0.17, "the_cell's_moment_μB": 1, "moment_on_the_guest_μB": 0.16, "highest_filled_orbital": {"eV": 0.11, "percent_on_the_guest": 13}, "lowest_empty_orbital": {"eV": 0.69, "percent_on_the_guest": 13}}, "-1": {"nearest_atoms_Å": {"Si": [2.41, 2.41], "Ge": [2.53, 2.53]}, "guest_off_its_site_Å": 0.11, "largest_move_of_a_host_atom_Å": 0.19, "the_cell's_moment_μB": 0, "highest_filled_orbital": {"eV": 0.2, "percent_on_the_guest": 14}, "lowest_empty_orbital": {"eV": 1.05, "percent_on_the_guest": 11}}}}}, "structure": {"host": {"relaxed_in": "r²SCAN", "relaxed_by": "our DFT code", "cell": {"a": 3.886, "c": 5.493}, "sites": [["Ge", "1a", 0, 0, 0], ["Si", "1c", 0.5, 0.5, 0.5], ["Si", "2g", 0, 0.5, 0.2549]], "starting_structure": "an ordered model of a disordered alloy, made by putting other elements into a structure from the Materials Project or the Crystallography Open Database and relaxing it with the learned potential PET-OMat"}, "defect_in_r²SCAN": {"supercell_vectors_Å": [[-3.886, -7.771, -5.493], [3.886, -7.771, 5.493], [-7.771, 3.886, 5.493]], "the_16_nearest_atoms_from_the_guest_by_charge_Å": {"+1, not settled": [["Si", -2.06, 0.0, 1.35], ["Si", 2.06, 0.0, 1.35], ["Ge", 0.01, -2.0, -1.59], ["Ge", 0.01, 2.0, -1.58], ["Si", -1.95, 1.95, 2.64], ["Si", -1.95, -1.96, 2.64], ["Si", 1.96, -1.96, 2.64], ["Si", 1.95, 1.97, 2.65], ["Si", 0.0, 3.84, -0.03], ["Si", 0.01, -3.84, -0.04], ["Si", -3.9, 0.0, -0.09], ["Si", 3.92, 0.01, -0.06], ["Si", -1.96, 1.94, -2.9], ["Si", -1.97, -1.95, -2.9], ["Si", 1.98, 1.94, -2.9], ["Si", 1.98, -1.94, -2.9]], "0": [["Si", 2.06, 0.0, 1.19], ["Si", -2.1, 0.0, 1.16], ["Ge", -0.04, 1.93, -1.63], ["Ge", -0.02, -1.92, -1.64], ["Si", -1.97, -1.92, 2.51], ["Si", 1.95, 1.92, 2.54], ["Si", -1.98, 1.92, 2.52], ["Si", 1.97, -1.92, 2.54], ["Si", 0.02, -3.81, -0.13], ["Si", -0.04, 3.81, -0.12], ["Si", 3.96, 0.01, -0.11], ["Si", -4.0, 0.0, -0.16], ["Si", 1.94, 1.93, -2.96], ["Si", 1.95, -1.93, -2.97], ["Si", -1.99, -1.95, -2.98], ["Si", -1.98, 1.95, -2.99]], "-1": [["Si", 2.02, 0.03, 1.28], ["Si", -2.04, 0.01, 1.26], ["Ge", -0.02, 1.89, -1.65], ["Ge", 0.0, -1.88, -1.67], ["Si", 0.02, -3.75, -0.1], ["Si", -0.02, 3.78, -0.11], ["Si", -1.99, -1.9, 2.59], ["Si", 1.99, -1.9, 2.59], ["Si", 1.97, 1.95, 2.6], ["Si", -1.99, 1.93, 2.6], ["Si", 3.91, 0.02, -0.05], ["Si", -3.92, 0.0, -0.09], ["Si", 1.96, 1.94, -2.96], ["Si", 1.97, -1.94, -2.96], ["Si", -1.98, -1.96, -2.97], ["Si", -1.97, 1.96, -2.97]]}}}, "notes": {"on all the methods": ["Charges from +3 to −3 were calculated, in a supercell of 48 atoms whose images lie 10.3 Å apart. There, at one mean-value k-point, away from Γ, VASP relaxed 80 defect structures with PBEsol, and then, with r²SCAN, the best at each charge that the defect held. A relaxation stops, often at its first step in the second functional, once it is predicted to gain under 4 meV more in the first or 8 meV in the second (16 after its first step), and that gain is counted. One that runs out of steps may have up to 50 meV left. The size correction (after Kumagai and Oba) uses a static permittivity of 12.4. Of the structures in PBEsol, 36 began from random distortions on the reported site, at charges of +2, +1, 0, −1 and −2. Where PBEsol left other forms near the best there, the lowest few were relaxed in r²SCAN too. That stage found no clearly lower state that is counted. Each of two sites of Si had its own search through the charges. The numbers here are for the site Si2, on which the defect costs least in r²SCAN, to within 0.05 eV, at a charge of 0.", "The levels on the other site are only for information, and are from r²SCAN's energies in the first supercell, counted from HSE06's valence-band top. On Si1 it costs 0.22 eV more in mid-gap, and has (0/−1) at 0.67 eV, though not all of that is settled.", "Only the nearest neighbours are listed, so longer bonds may be left out.", "An element's sites are numbered in the order in which the structure lists them.", "Every value leaves out spin–orbit coupling, which in r²SCAN narrows the host's gap by 0.04 eV (7%).", "The host was relaxed with its symmetry kept. On a coarser k-mesh that both codes took, VASP's gap with the supercell's PAW files differs from our DFT code's in HSE06 by +0.010 eV (+1.1%), and in DD-RSH-CAM by +0.031 eV (+3.5%).", "DD-RSH-CAM's share of exact exchange comes from the electronic permittivity in r²SCAN, and wasn't made self-consistent. Fitted to the screening in the random-phase approximation on r²SCAN's bands, its inverse range is 1.23 Å⁻¹.", "The search can still miss a lower structure. In 91 settled defects of a random sample, twelve further random starting structures at each charge that they held lowered the least energy at some Fermi level by over 0.1 eV in 11, in r²SCAN's first supercell. The median of those falls was 0.4 eV (17% of the gap), and the largest 1.9 eV. Counting unstable charges too, 27 of 424 states fell by over 0.1 eV. This record's values include no such further random structures.", "To scale any error here, 0.1 eV is 11% of this crystal's gap in HSE06. The tests and other runs of ours that the methods' notes cite mostly used earlier builds of the programs."], "on r²SCAN": ["Aligned by the mean electrostatic potential, HSE06's valence-band top lies 0.23 eV below r²SCAN's, and its conduction-band bottom 0.12 eV above r²SCAN's, whose gap is 0.57 eV with the supercell's settings. Unless it is said below, a deep level stays put while those edges move, so its depth changes by that edge's shift.", "With r²SCAN, VASP also relaxed the states that are stable or nearly so in a larger supercell, of 96 atoms whose images lie 13.5 Å apart, and corrected them likewise. That changed their energies by +0.23 eV at +2, +0.30 eV at +1, +0.30 eV at 0 and +0.34 eV at −1. In that cell they and the perfect crystal were last relaxed with four k-points in place of one, which by itself changed their energies by up to 0.17 eV. The results include those changes, while the structures and the relaxation that follows a capture are the first cell's. Any other charge takes the change of the nearest one that was repeated. Counting from the valence-band top, the first cell alone gave (+1/0) at 0.29 eV; (0/−1) at 0.61 eV. Not all of that is settled. A still larger cell might move the formation energy by up to as much again, either way.", "At a charge of −1, it has 2 Si at 2.40 Å and 2 Ge at 2.51 Å, where Si had 2 Si at 2.36 Å and 2 Ge at 2.39 Å. At a charge of 0, with one unpaired electron and 58% of the atoms' spin on one Ag, one Si and two Ge, it has 2 Si at 2.39 Å and 2 Ge at 2.53 Å, where Si had 2 Si at 2.36 Å and 2 Ge at 2.39 Å. At a charge of +1, with two unpaired electrons and 50% of the atoms' spin on one Ag and two Si, it has 2 Si at 2.46 Å and 2 Ge at 2.55 Å, where Si had 2 Si at 2.36 Å and 2 Ge at 2.39 Å.", "These energies put the crystal 8 meV per atom above its competing phases of other formulas, which is within the functional's error, so it is taken as level with them, which narrows the chemical potentials' range or fixes them.", "At a charge of +1 the defect can capture an electron from the conduction-band bottom, which frees 0.63 eV. Its luminescence isn't settled, since its level (+1/0) turns on whether one of its orbitals moves with a band edge, which is in doubt, so these numbers are only for information. The atoms then move, by 2.0 amu^½ Å in mass-weighted distance, and give 0.07 eV to phonons, so the emission peaks at 0.56 eV. They relax too little within the cell for the phonons' energy to be told from noise, but by a classical estimate the band is 0.14 eV wide at half its height at 300 K. As it came, that energy is 36 meV, for a Huang–Rhys factor of 1.9, which is only for information. The two states' parabolas cross 1.1 eV up, which is the classical barrier to capture without light. Any error in HSE06's gap passes into these energies.", "Where Ag has a partly filled d or f shell, its levels are less sure, since r²SCAN misplaces such a shell.", "The energy at a charge of +1 turns on whether one of its orbitals shifts with a band edge from r²SCAN to HSE06, so neither that nor its levels are settled. Whether a charge more positive than 0 is stable isn't known, since that turns on an energy that this method can't give.", "These numbers aren't settled, and are only for information. With the Fermi level at the valence-band top, the formation energy came out at 3.95 eV at a charge of +3, 2.45 eV at +2 and 2.35 eV at +1. Counted from the valence-band top, the runs put the level (+1/0) at 0.30 eV.", "With the Fermi level at the valence-band top, the formation energy is 6.44 eV at a charge of −3. By these runs that charge is never stable, and in a larger cell the defect may not keep it.", "At a charge of −2, where it isn't stable, the last carriers may be the band's own, which only so small a cell holds near the defect.", "The chemical potentials rest on energies at 0 K in r²SCAN, by our DFT code, of the elements, the host and any competing phases, each relaxed within its symmetry and searched for lower magnetic states in small cells. Those phases were picked from lists of known and predicted crystals by earlier calculations and learned potentials' estimates, so one may have been missed. Unmeasured cells that seem to be only the host with a little of the guest weren't counted."], "on HSE06": ["Our DFT code then relaxed the perfect cell and eight of the defect's structures in HSE06, on the same lattice. The perfect cell's atoms hardly moved. The valence-band top and the gap of 0.91 eV are HSE06's by our DFT code for the crystal's own cell, whose atoms were relaxed likewise, but on a k-mesh and with its symmetry kept. That narrowed the gap by 0.01 eV.", "At each structure's end our DFT code searched for a lower electronic state, with the net spin free. The atoms were held in that search, so it can miss a state that is lower only once they have moved. For the states that count it found none more than 0.03 eV lower.", "With r²SCAN, VASP also relaxed the states that are stable or nearly so in a larger supercell, of 96 atoms whose images lie 13.5 Å apart, and corrected them likewise. That changed their energies by +0.23 eV at +2, +0.30 eV at +1, +0.30 eV at 0 and +0.34 eV at −1. In that cell they and the perfect crystal were last relaxed with four k-points in place of one, which by itself changed their energies by up to 0.17 eV. HSE06 wasn't run in that cell, and its energies at those charges are given the same changes. Any other charge takes the change of the nearest one that was repeated.", "As the Fermi level rises through the gap, the defect's charge goes from +1 to 0, then −1. (+1/0) lies 0.24 eV above the valence-band top and 0.67 eV below the conduction-band bottom. (0/−1) lies 0.57 eV above the valence-band top and 0.34 eV below the conduction-band bottom.", "Counting from the valence-band top, the study from r²SCAN's energies, in HSE06's gap of 0.92 eV on r²SCAN's structure, has (+1/0) at 0.30 eV; (0/−1) at 0.65 eV. Not all of that study's levels are settled.", "At a charge of −1, it has 2 Si at 2.40 Å and 2 Ge at 2.52 Å, where Si had 2 Si at 2.36 Å and 2 Ge at 2.39 Å. At a charge of 0, with one unpaired electron and 51% of the atoms' spin on one Si, one Ag and two Ge, it has 2 Si at 2.42 Å and 2 Ge at 2.56 Å, where Si had 2 Si at 2.36 Å and 2 Ge at 2.39 Å. At a charge of +1, with two unpaired electrons and 46% of the atoms' spin on one Ag and two Si, it has 2 Si at 2.48 Å and 2 Ge at 2.57 Å, where Si had 2 Si at 2.36 Å and 2 Ge at 2.39 Å.", "The defect's own relaxation in HSE06 gained 0.03 eV at +3, 0.02 eV at +2, 0.01 eV at +1, 0.02 eV at 0, 0.01 eV at −1, 0.00 eV at −2 and 0.02 eV at −3.", "At a charge of −1 the defect can capture a hole from the valence-band top, which frees 0.57 eV. The atoms then move, by 2.1 amu^½ Å in mass-weighted distance, and give 0.07 eV to phonons, so the emission peaks at 0.51 eV. They relax too little within the cell for the phonons' energy to be told from noise, but by a classical estimate the band is 0.14 eV wide at half its height at 300 K. As it came, that energy is 42 meV, for a Huang–Rhys factor of 1.6, which is only for information. The two states' parabolas cross 0.93 eV up, which is the classical barrier to capture without light. Any error in HSE06's gap passes into these energies. This isn't the light of a transition within Ag's own d or f shells, which wasn't calculated. With so little relaxation the barrier can't be told from noise either. This hybrid's light, as it's calculated here, wasn't checked against measurement.", "Where Ag has a partly filled d or f shell, its levels are less sure, since its starting structures and spins come from semilocal functionals, and a hybrid too can misplace such a shell."], "on DD-RSH-CAM": ["Our DFT code then relaxed the perfect cell and eight of the defect's structures in DD-RSH-CAM, on the same lattice. The perfect cell's atoms hardly moved. The valence-band top and the gap of 0.86 eV are DD-RSH-CAM's by our DFT code for the crystal's own cell, whose atoms were relaxed likewise, but on a k-mesh and with its symmetry kept. That narrowed the gap by 0.03 eV. DD-RSH-CAM's share of exact exchange falls from 100% at short range to 8% at long range, which is the inverse of the crystal's electronic permittivity, and is half way between at 0.4 Å.", "At each structure's end our DFT code searched for a lower electronic state, with the net spin free. The atoms were held in that search, so it can miss a state that is lower only once they have moved. For the states that count it found none more than 0.03 eV lower.", "With r²SCAN, VASP also relaxed the states that are stable or nearly so in a larger supercell, of 96 atoms whose images lie 13.5 Å apart, and corrected them likewise. That changed their energies by +0.23 eV at +2, +0.30 eV at +1, +0.30 eV at 0 and +0.34 eV at −1. In that cell they and the perfect crystal were last relaxed with four k-points in place of one, which by itself changed their energies by up to 0.17 eV. DD-RSH-CAM wasn't run in that cell, and its energies at those charges are given the same changes. Any other charge takes the change of the nearest one that was repeated.", "As the Fermi level rises through the gap, the defect's charge goes from +1 to 0, then −1. (+1/0) lies 0.25 eV above the valence-band top and 0.62 eV below the conduction-band bottom. (0/−1) lies 0.57 eV above the valence-band top and 0.29 eV below the conduction-band bottom.", "Counting from the valence-band top, the study from r²SCAN's energies, in HSE06's gap of 0.9 eV, has (+1/0) at 0.30 eV; (0/−1) at 0.65 eV. That puts (+1/0) 0.63 eV and (0/−1) 0.28 eV below HSE06's conduction-band bottom. Not all of that study's levels are settled.", "At a charge of −1, it has 2 Si at 2.41 Å and 2 Ge at 2.53 Å, where Si had 2 Si at 2.36 Å and 2 Ge at 2.39 Å. At a charge of 0, with one unpaired electron and 49% of the atoms' spin on one Si, one Ag and two Ge, it has 2 Si at 2.42 Å and 2 Ge at 2.57 Å, where Si had 2 Si at 2.36 Å and 2 Ge at 2.39 Å. At a charge of +1, with two unpaired electrons and 44% of the atoms' spin on one Ag and two Si, it has 2 Si at 2.49 Å and 2 Ge at 2.58 Å, where Si had 2 Si at 2.36 Å and 2 Ge at 2.39 Å.", "The defect's own relaxation in DD-RSH-CAM gained 0.04 eV at +3, 0.03 eV at +2, 0.02 eV at +1, 0.03 eV at 0, 0.01 eV at −1, 0.01 eV at −2 and 0.01 eV at −3.", "At a charge of −1 the defect can capture a hole from the valence-band top, which frees 0.57 eV. The atoms then move, by 2.1 amu^½ Å in mass-weighted distance, and give 0.07 eV to phonons, so the emission peaks at 0.50 eV. They relax too little within the cell for the phonons' energy to be told from noise, but by a classical estimate the band is 0.14 eV wide at half its height at 300 K. As it came, that energy is 39 meV, for a Huang–Rhys factor of 1.8, which is only for information. The two states' parabolas cross 0.88 eV up, which is the classical barrier to capture without light. Any error in DD-RSH-CAM's gap passes into these energies. This isn't the light of a transition within Ag's own d or f shells, which wasn't calculated. With so little relaxation the barrier can't be told from noise either. This hybrid's light, as it's calculated here, wasn't checked against measurement.", "Where Ag has a partly filled d or f shell, its levels are less sure, since its starting structures and spins come from semilocal functionals, and a hybrid too can misplace such a shell."]}, "run_times": ["HSE06 single point, with a search for lower states, in our DFT code, 2 runs (48 atoms): 103 to 205 s each on 8 vCPUs (Intel Xeon).", "HSE06 relaxation, with a search for lower states, in our DFT code, 9 runs (48 atoms): 113 to 726 s each on 8 vCPUs (AMD EPYC, Intel Xeon).", "HSE06 band edges of the host in our DFT code, 2 runs (4 atoms): 7 to 33 s each on 16 vCPUs (Intel Xeon).", "HSE06 relaxation of the host's own cell in our DFT code (4 atoms): 11 s on 8 vCPUs (Intel Xeon).", "DD-RSH-CAM single point, with a search for lower states, in our DFT code, 2 runs (48 atoms): 131 to 558 s each on 8 vCPUs (Intel Xeon).", "DD-RSH-CAM relaxation, with a search for lower states, in our DFT code, 9 runs (48 atoms): 64 to 1,699 s each on 8 vCPUs (AMD EPYC, Intel Xeon).", "DD-RSH-CAM band edges of the host in our DFT code, 2 runs (4 atoms): 8 to 38 s each on 16 vCPUs (Intel Xeon).", "DD-RSH-CAM relaxation of the host's own cell in our DFT code (4 atoms): 11 s on 8 vCPUs (AMD EPYC).", "HSE06 single point of a reference in our DFT code, 2 runs (1 to 2 atoms): 7 to 9 s each on 8 vCPUs (AMD EPYC).", "r²SCAN single point, with a search for lower states, in our DFT code, 4 runs (48 atoms): 41 to 116 s each on 8 vCPUs (AMD EPYC, Intel Xeon).", "r²SCAN single point of a reference in our DFT code, 2 runs (1 to 2 atoms): 2 to 5 s each on 8 vCPUs (AMD EPYC).", "G₀W₀ of the host in our DFT code (4 atoms): 34 s on 16 vCPUs (Intel Xeon).", "G₀W₀ of a doped supercell in our DFT code (48 atoms): 44 s on 16 vCPUs (Intel Xeon)."]}